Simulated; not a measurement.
{"formula": "Zr2RuPdBi2", "space_group": "I-42d", "property": "band gap", "method": {"name": "HSE06, without phonons or spin–orbit coupling, but for the values that name the coupling", "program": "dft"}, "notes": ["HSE06's band edges were sought on its k-mesh, at points where the ground state's bands lie at or near their edges, and where its own levels pointed to a narrower gap. So a place that symmetry doesn't fix is usually taken from those bands, and is only rough.", "The change that spin–orbit coupling makes to the gap is from HSE06 made self-consistent with it.", "Coordinates of k are in the reciprocal axes of the conventional cell."], "structure": {"cell": {"a": 6.45, "c": 12.856}, "sites": [["Zr", "8d", 0.2405, 0.25, 0.125], ["Ru", "4a", 0, 0, 0], ["Pd", "4b", 0, 0, 0.5], ["Bi", "8d", 0.7521, 0.25, 0.125]], "relaxed_in": "r²SCAN", "starting_structure": "a calculated one from the Open Quantum Materials Database"}, "values": {"band_gap_eV": 0.99, "gap_type": "indirect", "valence_top_at": "Γ", "conduction_bottom_at": "near k = (0, 0, 0.73)", "least_direct_gap_eV": 1.28, "least_direct_gap_at": "Γ", "band_gap_with_spin_orbit_eV": 0.91, "least_direct_gap_with_spin_orbit_eV": 1.18}, "ground_state": {"method": "r²SCAN", "program": "dft", "energy_above_hull_meV_per_atom": 0, "band_gap_eV": 0.82, "band_gap_with_spin_orbit_eV": 0.76, "magnetic_order": "none"}, "notes_on_the_results": {"on_the_method": {"known_error": "In our tests on 13 compounds of Ru, Rh or Os without moments, to which it gave under 2.3 eV, HSE06's gap was always wider than the measured one, by 0.35 eV on average."}}, "run_times": {"this_property": ["HSE06 single point with band energies, 2 runs (12 atoms): 27 s (16 k-points, bands at 1 k-point) and 2.6 min (75 k-points, bands at 6 k-points) on 16 vCPUs (AMD EPYC).", "HSE06+SOC single point with band energies (12 atoms, 16 k-points, bands at 1 k-point): 2.1 min on 32 vCPUs (AMD EPYC).", "Together these used 1.9 vCPU-hours."]}}